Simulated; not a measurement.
{"formula": "Sc5S6", "space_group": "C2/m", "property": "relaxed structure and formation energy", "method": {"name": "r²SCAN", "program": "dft", "known_error": "On compounds other than oxides and halides in our tests, it missed measured formation enthalpies by 0.06 eV per atom and volumes by 1.6% on average. Its competing phases and elements may have used any of our builds. Put on one zero, their energies agreed within 0.13 meV per atom in nine of ten, but about one magnetic run in fifty ended in another state."}, "notes": ["A learned potential took the relaxation's first steps, and DFT finished it. No distortion of lower symmetry was looked for, except any that an order of spins or orbitals brings, so the crystal may be unstable against one.", "The hull is built from a list of measured and predicted phases of these elements, in the same method. Most of those were relaxed by a learned potential and then loosely by DFT, which in a few left the potential's cell as it was.", "In our tests the cohesive energies of 22 transition metals missed by 0.4 eV per atom on average, and a compound carries its elements' errors in proportion.", "The states at the Fermi level are averaged over about 0.1 eV.", "A label such as Sc1 counts that element's sites, in the structure's order.", "The formation energy is relative to hcp Sc (ferromagnetic in r²SCAN, unlike the real metal; the moments lower that metal by about 40 meV per Sc atom) and orthorhombic S₈.", "Our list of phases has no other structure of this formula, so none was compared."], "structure": {"cell": {"a": 6.364, "b": 11.001, "c": 6.349, "beta": 109.54}, "sites": [["Sc", "2a", 0, 0, 0], ["Sc", "4g", 0, 0.3371, 0], ["Sc", "4h", 0, 0.1655, 0.5], ["S", "4i", 0.2494, 0, 0.7471], ["S", "8j", 0.2488, 0.1674, 0.2485]], "relaxed_in": "r²SCAN", "before_relaxation": {"source": "a calculated one from the Alexandria database", "space_group": "C2/m", "cell": {"a": 6.38, "b": 11.008, "c": 6.353, "beta": 109.54}, "sites": [["Sc", "2a", 0, 0, 0], ["Sc", "4g", 0, 0.3364, 0], ["Sc", "4h", 0, 0.1652, 0.5], ["S", "4i", 0.2507, 0, 0.7466], ["S", "8j", 0.2499, 0.1668, 0.2494]]}}, "values": {"formation_energy_eV_per_atom": -2.213, "energy_above_hull_meV_per_atom": 0, "cohesive_energy_eV_per_atom": 5.65, "band_gap_eV": 0.0, "states_at_fermi_level_per_eV_per_atom": 0.43, "unenhanced_sommerfeld_coefficient_mJ_per_K2_per_mol_of_atoms": 1.02, "density_g_per_cm3": 3.31, "volume_Å3_per_atom": 19.04, "magnetic_order": "none", "dimensions_of_bonding": 3, "is_polar": false, "nearest_neighbours_Å": {"Sc–S": 2.57}, "neighbours": {"Sc1": "6 S (4 at 2.59 and 2 at 2.61 Å) [ScS₆ octahedron]", "Sc2": "6 S (2 at 2.57, 2 at 2.59 and 2 at 2.61 Å) [ScS₆ octahedron]", "Sc3": "6 S (2 at 2.57 and 4 at 2.60 Å) [ScS₆ octahedron]", "S1": "5 Sc (4 at 2.57 and 1 at 2.61 Å)", "S2": "5 Sc (2 at 2.59, 2 at 2.60 and 1 at 2.61 Å)"}, "shortest_distances_of_other_pairs_Å": {"Sc–Sc": 3.58}, "lowest_mixture_of_other_formulas": [{"formula": "Sc3S4", "space_group": "C2/m", "share_of_atoms": 0.636, "formation_energy_eV_per_atom": -2.217, "structure_is_by_analogy": true}, {"formula": "ScS", "space_group": "P6_3/mmc", "share_of_atoms": 0.364, "formation_energy_eV_per_atom": -2.123, "structure_is_by_analogy": true}], "energy_above_that_mixture_meV_per_atom": -30}, "notes_on_the_results": {"notes": ["Through their 6 S, Sc1 and Sc2 each share edges with 10 Sc, and corners with 4 Sc (Sc–S–Sc 178 to 180°). Through its 6 S, Sc3 shares edges with 9 Sc, and corners with 6 Sc (Sc–S–Sc 178 to 180°).", "The relaxed crystal is itself among the listed phases, one from Alexandria.", "No lower state came from starting with parallel spins."]}, "run_times": {"relaxation_and_ground_state": ["The learned potential PET-MAD, first guess at the structure, which DFT may not use (11 atoms): 11 s on 4 vCPUs (AMD EPYC).", "r²SCAN single point, 2 runs (11 atoms): 10 s (180 k-points, light settings) and 11 s (36 k-points, spin-polarised) on 4 vCPUs (AMD EPYC).", "r²SCAN single point, 3 runs (11 atoms): from 6 s (180 k-points, spin-polarised, light settings) to 12 s (8×8×8 k-mesh) on 16 vCPUs (AMD EPYC), summing to 27 s.", "r²SCAN relaxation, 2 runs (11 atoms): 13 s (192 k-points, 5 steps) and 15 s (8×8×8 k-mesh, 4 steps) on 16 vCPUs (AMD EPYC).", "r²SCAN single point with band energies (11 atoms, 6×6×6 k-mesh, bands at 306 k-points): 11 s on 16 vCPUs (AMD EPYC).", "Together these used 20 vCPU-minutes."]}}